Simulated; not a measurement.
{"formula": "Ir3Cu", "space_group": "R-3m", "property": "Mössbauer parameters", "of": {"nucleus": "193Ir"}, "method": {"name": "r²SCAN", "program": "dft", "known_error": "These runs use's own PAW data, which differ from the ground state's."}, "notes": ["Spin–orbit coupling is left out, which can move the gradients at and beside Ir. In our tests it moved some heavy elements' by next to nothing, and Bi's in Bi₂Se₃ by over half."], "structure": {"cell": {"a": 2.704, "c": 25.906}, "sites": [["Ir", "3a", 0, 0, 0], ["Ir", "6c", 0, 0, 0.2483], ["Cu", "3b", 0, 0, 0.5]], "relaxed_in": "r²SCAN", "starting_structure": "a calculated one from the Alexandria database"}, "values": {"sites": {"Ir1": {"isomer_shift_mm_per_s": 0.1, "quadrupole_splitting_mm_per_s": 0.24, "Vzz_1e21_V_per_m2": 1.57, "asymmetry": 0, "Vzz_axis": "along c"}, "Ir2": {"isomer_shift_mm_per_s": 0.16, "quadrupole_splitting_mm_per_s": 0.49, "Vzz_1e21_V_per_m2": 3.18, "asymmetry": 0, "Vzz_axis": "along c"}}, "mean_isomer_shift_mm_per_s": 0.14}, "ground_state": {"method": "r²SCAN", "program": "dft", "energy_above_hull_meV_per_atom": 42, "magnetic_order": "none"}, "notes_on_the_results": {"notes": ["The parameters are for atoms at rest. Velocities are for the γ ray of 73 keV. The splitting has the sign of eQVzz, for the ground level's tabulated quadrupole moment Q of +751 mb (Stone, IAEA, INDC(NDS)-0833, 2021). A site's number counts its element's sites in the structure's order.", "By Löwdin's projections in the DFT code, Ir1's d orbitals hold 7.84 electrons, and dxy + dx²−y² − (dxz + dyz)/2 − dz² is +0.04, with z along the axis of Vzz; Ir2's d orbitals hold 7.94 electrons, and dxy + dx²−y² − (dxz + dyz)/2 − dz² is −0.14, with z along the axis of Vzz. These counts move charge from anions to cations, so they compare only between sites with like neighbours, and to about 0.03 electron. A positive imbalance makes Vzz more positive, but uneven p orbitals, which aren't counted, often outweigh it.", "The isomer shift is against Ir metal, from the density at the nucleus by a straight line that is fitted to the measured shifts of 7 sites. So few sites make the known error itself unsure, and five of them are complex ions, which we calculated in salts of our own choice."]}, "run_times": {"this_property": ["r²SCAN single point with electric field gradients (4 atoms, 21,296 k-points): 90 s on 4 vCPUs (Intel Xeon).", "r²SCAN single point with electric field gradients on a coarser k-mesh as a check (4 atoms, 8,192 k-points): 88 s on 4 vCPUs (Intel Xeon).", "r²SCAN single point (4 atoms, 4,563 k-points): 29 s on 4 vCPUs (AMD EPYC).", "Together these used 14 vCPU-minutes."]}}